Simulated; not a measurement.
{"formula": "RbKNaCl3", "space_group": "P2_1/m", "property": "relaxed structure and formation energy", "method": {"name": "r²SCAN+rVV10", "program": "dft"}, "notes": ["A learned potential took the relaxation's first steps, and DFT finished it. No distortion of lower symmetry was looked for, except any that an order of spins or orbitals brings, so the crystal may be unstable against one.", "The hull is built from a list of measured and predicted phases of these elements, in the same method. Most of those were relaxed by a learned potential and then loosely by DFT, which in a few left the potential's cell as it was.", "A label such as Cl1 counts that element's sites, in the structure's order.", "The formation energy is relative to bcc Rb, bcc K, bcc Na and Cl₂ molecules.", "Our list of phases has no other structure of this formula, so none was compared.", "The gap of a halide in r²SCAN+rVV10 is typically 25 to 35% too narrow, by our tests."], "structure": {"cell": {"a": 7.548, "b": 4.301, "c": 11.065, "beta": 102.27}, "sites": [["Rb", "2e", 0.1511, 0.25, 0.183], ["K", "2e", 0.7373, 0.25, 0.4486], ["Na", "2e", 0.3726, 0.25, 0.8601], ["Cl", "2e", 0.0603, 0.25, 0.6755], ["Cl", "2e", 0.5464, 0.25, 0.6697], ["Cl", "2e", 0.7231, 0.25, 0.0182]], "relaxed_in": "r²SCAN+rVV10", "before_relaxation": {"source": "a calculated one from the Alexandria database", "space_group": "P2_1/m", "cell": {"a": 7.674, "b": 4.434, "c": 11.315, "beta": 101.86}, "sites": [["Rb", "2e", 0.152, 0.25, 0.1847], ["K", "2e", 0.7368, 0.25, 0.4479], ["Na", "2e", 0.37, 0.25, 0.8611], ["Cl", "2e", 0.059, 0.25, 0.6749], ["Cl", "2e", 0.5441, 0.25, 0.6704], ["Cl", "2e", 0.7225, 0.25, 0.019]]}}, "values": {"formation_energy_eV_per_atom": -2.209, "energy_above_hull_meV_per_atom": 30, "cohesive_energy_eV_per_atom": 3.35, "band_gap_eV": 5.22, "gap_is_direct": true, "least_direct_gap_eV": 5.22, "density_g_per_cm3": 2.4, "volume_Å3_per_atom": 29.25, "magnetic_order": "none", "dimensions_of_bonding": 3, "is_polar": false, "nearest_neighbours_Å": {"Na–Cl": 2.71, "K–Cl": 3.09, "Rb–Cl": 3.27}, "neighbours": {"Rb": "7 Cl at 3.27 to 3.37 Å", "K": "6 Cl (1 at 3.09, 1 at 3.11 and 4 at 3.12 Å) [KCl₆ trigonal prism]", "Na": "5 Cl at 2.71 to 2.84 Å [NaCl₅ trigonal bipyramid]", "Cl1": "1 Na at 2.77 Å, 3 K (1 at 3.11 and 2 at 3.12 Å) and 2 Rb at 3.27 Å", "Cl2": "1 Na at 2.71 Å, 3 K (1 at 3.09 and 2 at 3.12 Å) and 2 Rb at 3.30 Å", "Cl3": "3 Na (2 at 2.72 and 1 at 2.84 Å) and 3 Rb (1 at 3.36 and 2 at 3.37 Å)"}, "shortest_distances_of_other_pairs_Å": {"Na–Na": 3.92, "K–Na": 3.97}, "lowest_mixture_of_other_formulas": [{"formula": "KCl", "space_group": "Fm-3m", "share_of_atoms": 0.333, "formation_energy_eV_per_atom": -2.288, "structure_is_from": "the Materials Project"}, {"formula": "NaCl", "space_group": "Fm-3m", "share_of_atoms": 0.333, "formation_energy_eV_per_atom": -2.147, "structure_is_from": "the Materials Project"}, {"formula": "RbCl", "space_group": "Pm-3m", "share_of_atoms": 0.333, "formation_energy_eV_per_atom": -2.282, "structure_is_from": "the Materials Project"}], "energy_above_that_mixture_meV_per_atom": 30}, "notes_on_the_results": {"notes": ["Through its 5 Cl, Na shares edges with 2 Na, and corners with 2 Na (Na–Cl–Na 105°). That count leaves out Rb and K.", "The RbCl in the mixture lies 5 meV per atom below its usual form, which is in space group Fm-3m (COD 9009736).", "No moments survive from a start with parallel spins.", "The band gap is direct, at Γ."], "on_the_method": {"known_error": "On compounds with a large volume per atom in our tests, it missed measured formation enthalpies by 0.06 eV per atom and volumes by 1.7% on average. Its competing phases and elements may have used any of our builds. Put on one zero, their energies agreed within 0.13 meV per atom in nine of ten, but about one magnetic run in fifty ended in another state."}}, "run_times": {"relaxation_and_ground_state": ["The learned potential PET-MAD, first guess at the structure, which DFT may not use (12 atoms): 8 s on 4 vCPUs (AMD EPYC).", "r²SCAN+rVV10 single point (12 atoms, 30 k-points, spin-polarised): 21 s on 4 vCPUs (Intel Xeon).", "r²SCAN+rVV10 single point (12 atoms, 120 k-points): 8 s on 16 vCPUs (Intel Xeon).", "r²SCAN+rVV10 relaxation (12 atoms, 30 k-points, 5 steps): 6 s on 16 vCPUs (AMD EPYC).", "r²SCAN+rVV10 single point with band energies (12 atoms, 30 k-points, bands at 84 k-points): 11 s on 16 vCPUs (Intel Xeon).", "r²SCAN+rVV10 single point with band energies (12 atoms, 30 k-points, bands at 11 k-points): 11 s on 4 vCPUs (Intel Xeon).", "Together these used 9.3 vCPU-minutes."]}}